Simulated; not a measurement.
{"material": "amorphous HfAl₂O₅", "defect": "Cu in place of Al", "method": "These results are calculated by density functional theory, in the hybrid HSE06 unless a key names another functional. The film is modelled by 6 periodic cells, with no surface, which were chosen from 8 for a low energy and a wide gap. First the learned potential PET-MAD-S 1.6 quenched them from the melt at about 70 K/ps, with springs to keep hot anions from pairing. r²SCAN then aged each by keeping whichever of over 100 local disturbances lowered it, and r²SCAN+rVV10 relaxed it to zero stress. Plain r²SCAN then relaxed its atoms once more. Each site is a random Al atom of a cell. The film only relaxes about the defect, and isn't melted or annealed with it, so an impurity that was there during growth may be bonded otherwise. Our plane-wave PAW DFT code relaxed each charge at fixed volume and spin, first in r²SCAN (500 eV) from distorted starts and from the neighbouring charges' structures, and then in HSE06 (450 eV) from the best of those, and at some sites also from the bond that two holes make in the cell with nothing added, at the k-point (¼, ¼, ¼), with Γ too for the band edges. Spin–orbit coupling and zero-point motion are left out. Charged cells have Kumagai and Oba's correction, and vertical levels that of Gake et al., both in our own code, with the film's dielectric constants from perturbation theory in r²SCAN, at Γ in one to three of its cells. A carrier that is trapped away from the defect gets a point charge of its own, even in a neutral cell. Where such a neutral has one pair and no spin, the defect's point charge is shifted by the dipole of the ions' moves. With a distant carrier the correction is rough, and can be off by more than the error stated below.", "known_error": "In our tests, mostly on vacancies, H and main-group guests in oxides and nitrides, a site's thermodynamic level in HSE06 moved by 0.05 eV in VASP at the same structures (root mean square), by 0.2 in a cell four times as large, and by 0.2 with 60% more starts, which moved a mean of six sites by 0.1. Most hardly moved, and a few by 1 eV or more. Those starts moved HSE06's vertical levels by 0.4 eV, and formation energies in both HSE06 and r²SCAN by 0.2, apart from two sites in Si₃N₄. Where we compared them, HSE06's gaps of such cells lay from about 1.5 eV under measured ones (SiO₂ and AlN) to about 1 over (Nb₂O₅), so whether a level near an edge is in a real film's gap isn't settled.", "check_against_measurements": "In HSE06, eleven vertical levels in amorphous oxides were 0.9 eV from measured absorption, photoemission and detrapping energies (root mean square), which misses our bar of 0.6, though an absorption also has the attraction that these leave out. The error in a change was 1.2 eV, against 2.1 for predicting none. HSE06's thermodynamic levels in two silicate glasses failed against redox potentials in melts: under 80% of pairs were in order, and changes were worse than predicting none. A melt compensates each charge and these cells don't, and the errors follow the defect's charge, by about 1 eV for each unit.", "definitions": "A level is the Fermi level at which two relaxed charges are equal in energy, whatever barrier lies between them. A vertical level keeps the atoms of its first charge, and has no attraction between electron and hole. Each method's edges are its own highest filled and lowest empty levels of the same cell with nothing added. They can be tail states, and they and the film's own traps can lie on the miscoordinated atoms that a fast quench leaves. U is the level at which a charge gains an electron less that at which it loses one. It is given only at sites where every carrier is on or beside the defect, and the spin on the Cu changes in both steps with no bond between anions made or broken, so its mean needn't be the difference of the mean levels. A carrier counts as spread if under about half of it lies in a sphere of 15 atoms' volume. So small a cell can't hold a shallow, hydrogen-like state. A state with no unpaired electron is spin-restricted. Some vertical levels' final states were also tried with two unpaired electrons, of parallel or opposed spins, and the lowest that is on or beside the defect counts. Each method has its own state of each charge, which is the lowest that it found before any correction, except that one with a spread carrier has to be 0.7 eV lower to count, and one with a carrier trapped elsewhere 0.5 eV. Charges that weren't tried can be lower, as the film itself can trap further carriers. A bond is any contact within 0.45 Å of the covalent radii's sum that no third atom bridges at over 80°. But two cations, or two anions, that have two N or O neighbours in common count as bonded only if they share a filled orbital near the gap. Formation energies have the Fermi level at the method's own valence edge, and exchange atoms with fcc Cu and fcc Al. They leave out what the glass itself gained, where undoing the defect shows a gain. If the Cu held all the change, its formal valence would be the charge plus 3.", "charges_tried": ["+1", "0", "−1", "−2"], "sites": 6, "levels": [{"charges": "+1/0", "above_valence_edge_in_hse06_ev": {"mean": 1.08, "standard_deviation": 0.16, "sites": 6}, "below_conduction_edge_in_hse06_ev": {"mean": 4.65, "standard_deviation": 0.2, "sites": 6}, "above_valence_edge_by_site_in_hse06_ev": [1.11, 1.31, 0.97, 1.21, 0.94, 0.93], "above_valence_edge_where_all_carriers_are_on_or_beside_the_defect_in_hse06_ev": {"mean": 1.1, "standard_deviation": 0.12, "sites": 3}, "above_valence_edge_in_r2scan_ev": {"mean": 0.14, "standard_deviation": 0.2, "sites": 6}, "notes_on_hse06": ["At 3 of the 6 sites a carrier lies mainly on the film's atoms beyond the defect's first neighbours at charge +1, in a trap that the film has anyway or that the defect made.", "At 2 of the 6 sites the spin changes on the atoms beside the Cu, and hardly on the Cu itself."]}, {"charges": "0/−1", "above_valence_edge_in_hse06_ev": {"mean": 1.34, "standard_deviation": 0.4, "sites": 6}, "below_conduction_edge_in_hse06_ev": {"mean": 4.39, "standard_deviation": 0.31, "sites": 6}, "above_valence_edge_by_site_in_hse06_ev": [2.1, 1.25, 1.4, 0.99, 1.04, 1.27], "above_valence_edge_in_r2scan_ev": {"mean": 1.03, "standard_deviation": 0.36, "sites": 6}, "notes_on_hse06": ["At 1 of the 6 sites the spin changes on the atoms beside the Cu, and hardly on the Cu itself."]}, {"charges": "−1/−2", "above_valence_edge_in_hse06_ev": {"mean": 3.91, "standard_deviation": 0.49, "sites": 6}, "below_conduction_edge_in_hse06_ev": {"mean": 1.83, "standard_deviation": 0.39, "sites": 6}, "above_valence_edge_by_site_in_hse06_ev": [4.82, 3.94, 3.56, 3.49, 3.68, 3.95], "above_valence_edge_in_r2scan_ev": {"mean": 3.0, "standard_deviation": 0.5, "sites": 6}}, {"charges": "+1/−1", "above_valence_edge_in_hse06_ev": {"mean": 1.21, "standard_deviation": 0.22, "sites": 6}, "below_conduction_edge_in_hse06_ev": {"mean": 4.52, "standard_deviation": 0.14, "sites": 6}, "above_valence_edge_by_site_in_hse06_ev": [1.61, 1.28, 1.18, 1.1, 0.99, 1.1], "above_valence_edge_where_all_carriers_are_on_or_beside_the_defect_in_hse06_ev": {"mean": 1.3, "standard_deviation": 0.27, "sites": 3}, "above_valence_edge_in_r2scan_ev": {"mean": 0.58, "standard_deviation": 0.26, "sites": 6}, "notes_on_hse06": ["At 3 of the 6 sites a carrier lies mainly on the film's atoms beyond the defect's first neighbours at charge +1, in a trap that the film has anyway or that the defect made."]}], "vertical_levels": [{"from_charge": "+1", "to_charge": "0", "above_valence_edge_in_hse06_ev": {"mean": 3.06, "standard_deviation": 1.0, "sites": 3}, "below_conduction_edge_in_hse06_ev": {"mean": 2.69, "standard_deviation": 1.16, "sites": 3}, "above_valence_edge_by_site_in_hse06_ev": [2.8, null, 2.22, 4.17, null, null], "notes_on_hse06": ["At 3 of the 6 sites there is no value, as a carrier lay away from the defect, the orbital nearest the gap wasn't the defect's, the changed state wasn't found on it, or a calculation failed. Any mean leaves such sites out."]}, {"from_charge": "0", "to_charge": "+1", "above_valence_edge_in_hse06_ev": {"mean": -0.2, "sites": 1}, "below_conduction_edge_in_hse06_ev": {"mean": 6.17, "sites": 1}, "above_valence_edge_by_site_in_hse06_ev": [-0.2, null, null, null, null, null], "notes_on_hse06": ["At 1 of the 6 sites it lies within the valence band.", "At 5 of the 6 sites there is no value, as a carrier lay away from the defect, the orbital nearest the gap wasn't the defect's, the changed state wasn't found on it, or a calculation failed. Any mean leaves such sites out."]}, {"from_charge": "0", "to_charge": "−1", "above_valence_edge_in_hse06_ev": {"mean": 2.63, "standard_deviation": 0.45, "sites": 6}, "below_conduction_edge_in_hse06_ev": {"mean": 3.1, "standard_deviation": 0.35, "sites": 6}, "above_valence_edge_by_site_in_hse06_ev": [3.54, 2.49, 2.48, 2.49, 2.37, 2.41]}, {"from_charge": "−1", "to_charge": "0", "above_valence_edge_in_hse06_ev": {"mean": 0.26, "standard_deviation": 0.25, "sites": 5}, "below_conduction_edge_in_hse06_ev": {"mean": 5.51, "standard_deviation": 0.22, "sites": 5}, "above_valence_edge_by_site_in_hse06_ev": [0.63, 0.15, 0.37, null, -0.01, 0.15], "notes_on_hse06": ["At 1 of the 6 sites there is no value, as a carrier lay away from the defect, the orbital nearest the gap wasn't the defect's, the changed state wasn't found on it, or a calculation failed. Any mean leaves such sites out.", "At 1 of the 6 sites it lies within the valence band."]}, {"from_charge": "−1", "to_charge": "−2", "above_valence_edge_in_hse06_ev": {"mean": 5.32, "standard_deviation": 0.58, "sites": 6}, "below_conduction_edge_in_hse06_ev": {"mean": 0.41, "standard_deviation": 0.51, "sites": 6}, "above_valence_edge_by_site_in_hse06_ev": [6.26, 5.08, 5.61, 4.72, 4.8, 5.45], "notes_on_hse06": ["At 1 of the 6 sites it lies within the conduction band."]}, {"from_charge": "−2", "to_charge": "−1", "above_valence_edge_in_hse06_ev": {"mean": 2.36, "standard_deviation": 0.38, "sites": 6}, "below_conduction_edge_in_hse06_ev": {"mean": 3.38, "standard_deviation": 0.26, "sites": 6}, "above_valence_edge_by_site_in_hse06_ev": [2.97, 2.6, 1.9, 2.11, 2.37, 2.17]}], "u_by_charge_in_hse06_ev": {"0": {"mean": 0.43, "sites": 1}, "−1": {"mean": 2.57, "standard_deviation": 0.24, "sites": 5}}, "states_in_hse06": [{"charge": "+1", "sites_by_where_its_carriers_lie": {"on or beside the defect": 3, "some trapped elsewhere in the film": 3}, "sites_where_it_is_the_lowest_of_the_charges_tried_somewhere_in_the_gap": 6, "sites_by_unpaired_electrons": {"1": 5, "3": 1}, "sites_by_element_with_most_spin": {"Cu": 4, "O": 2}, "sites_with_a_new_bond_between_anions": {"O–O": 2}, "the_guests_spin_and_bonds_are_of": "the 3 of these sites with no carrier elsewhere", "spin_on_the_added_Cu_where_the_state_has_unpaired_electrons": {"mean": 0.28, "standard_deviation": 0.43, "sites": 3}, "bonds_of_the_added_Cu": {"O": {"mean_number": 4.7, "mean_length_angstrom": 1.93}}, "formation_energy_in_r2scan_ev": {"mean": 7.11, "standard_deviation": 0.42, "sites": 6}}, {"charge": "0", "sites_by_where_its_carriers_lie": {"on or beside the defect": 6}, "sites_where_it_is_the_lowest_of_the_charges_tried_somewhere_in_the_gap": 4, "sites_by_unpaired_electrons": {"2": 5, "0": 1}, "sites_by_element_with_most_spin": {"Cu": 4, "O": 1}, "spin_on_the_added_Cu_where_the_state_has_unpaired_electrons": {"mean": 0.95, "standard_deviation": 0.1, "sites": 5}, "bonds_of_the_added_Cu": {"O": {"mean_number": 4.5, "mean_length_angstrom": 1.91}}, "formation_energy_in_r2scan_ev": {"mean": 7.25, "standard_deviation": 0.25, "sites": 6}}, {"charge": "−1", "sites_by_where_its_carriers_lie": {"on or beside the defect": 6}, "sites_where_it_is_the_lowest_of_the_charges_tried_somewhere_in_the_gap": 6, "sites_by_unpaired_electrons": {"1": 6}, "sites_by_element_with_most_spin": {"Cu": 6}, "spin_on_the_added_Cu_where_the_state_has_unpaired_electrons": {"mean": 0.75, "standard_deviation": 0.03, "sites": 6}, "bonds_of_the_added_Cu": {"O": {"mean_number": 4.3, "mean_length_angstrom": 1.98}}, "formation_energy_in_r2scan_ev": {"mean": 8.28, "standard_deviation": 0.27, "sites": 6}}, {"charge": "−2", "sites_by_where_its_carriers_lie": {"on or beside the defect": 6}, "sites_where_it_is_the_lowest_of_the_charges_tried_somewhere_in_the_gap": 6, "sites_by_unpaired_electrons": {"0": 6}, "bonds_of_the_added_Cu": {"O": {"mean_number": 3.5, "mean_length_angstrom": 2.03}}, "formation_energy_in_r2scan_ev": {"mean": 11.28, "standard_deviation": 0.69, "sites": 6}}], "film": {"cells": 6, "atoms_in_a_cell": {"Al": 28, "Hf": 14, "O": 70}, "atoms_of_all_its_cells_by_number_of_bonds_in_r2scan": {"Al": {"4": 67, "5": 84, "6": 17}, "Hf": {"5": 4, "6": 35, "7": 39, "8": 6}, "O": {"2": 12, "3": 315, "4": 93}}, "density_in_r2scan_rvv10_g_per_cm3": 5.79, "static_dielectric_constant_in_r2scan": 13.41, "electronic_dielectric_constant_in_r2scan": 3.41, "gap_in_hse06_ev": 5.73, "gap_in_r2scan_ev": 4.59, "cells_found_to_trap_one_hole_stably_with_nothing_added_in_hse06": "6 of 6", "level_of_that_hole_above_valence_edge_in_hse06_ev": {"mean": 0.83, "standard_deviation": 0.22, "sites": 6}, "cells_found_to_trap_one_electron_stably_with_nothing_added_in_hse06": "6 of 6", "level_of_that_electron_above_valence_edge_in_hse06_ev": {"mean": 5.22, "standard_deviation": 0.3, "sites": 6}}, "run_times": ["a batch of r²SCAN relaxations in our DFT code, 127 runs (112 atoms): 14 to 1,244 s each on 16 vCPUs (AMD EPYC).", "a batch of r²SCAN single points in our DFT code, 6 runs (112 atoms): 10 to 14 s each on 16 vCPUs (AMD EPYC).", "a batch of HSE06 relaxations in our DFT code, 41 runs (112 atoms): 79 to 5,108 s each on 16 vCPUs (AMD EPYC, Intel Xeon).", "a batch of HSE06 single points in our DFT code, 12 runs (112 atoms): 27 to 1,516 s each on 16 vCPUs (AMD EPYC).", "a further HSE06 single point in our DFT code, 4 runs (112 atoms): 435 to 1,153 s each on 8 vCPUs (Intel Xeon).", "a further HSE06 relaxation in our DFT code (112 atoms): 1,602 s on 16 vCPUs (Intel Xeon).", "a further HSE06 relaxation in our DFT code, 2 runs (112 atoms): 1,202 to 2,746 s each on 8 vCPUs (Intel Xeon).", "a further r²SCAN relaxation in our DFT code (112 atoms): 161 s on 16 vCPUs (Intel Xeon)."]}